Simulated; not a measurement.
{"material": "amorphous SiO₂/largely crystalline HfO₂ with an oxide layer of Ra, at 3.6×10¹⁴ cations/cm²", "family": "thinner and thicker dipole layers between amorphous silica and largely crystalline hafnia", "design": {"dopant": "Ra", "codopant": null, "share": 50, "cations": 4}, "added_cations_1e14_per_cm2": {"Ra": 3.63}, "method": "Learned potentials made this structure. NEP89 quenched the two films, and PET-MAD relaxed them, and then, with every mass set to 25 u, melted the middle of the stack at 5000 K, held it at 3200 K for 4.5 ps, cooled it to 1400 K in 9 ps and then to 100 K, and relaxed it. r²SCAN at 500 eV (PAW, Γ point, dipole correction) then relaxed it for up to 12 steps, towards 0.12 eV/Å. Atoms tagged 0 stayed where the potentials put them, and those tagged 2 moved as one body. The undoped stacks' and crystalline oxides' values were calculated beforehand in the DFT code, with the same PAW files. A threshold shift is the vacuum step of a blank, which is the same stack with a layer of HfO₂, less this stack's. The blank's layer has as many cations as this one. What HSE06 adds to the blank is taken from a blank with eight. No cell was tested for whether bonds still join the silica to the hafnia.", "check_against_measurements": "At this dose the method failed its check. With La, Al and Y, mean shifts from the blank were 0.165 V off, where predicting no shift gives 0.166, though the three came out in the measured order. From the stack with no layer, which wasn't the check's zero, they were 0.05 V off. The measured values were interpolated or scaled from other doses, and the other elements and quantities are unchecked at this one. No measured shift was compared for Ra.", "limits": "There is no silicon channel, gate metal or fixed charge, and the layer was put at the interface by hand. The potentials have no explicit long-range electrostatics. PET-MAD's energies favour large dipoles more than r²SCAN's do, so it probably exaggerates differences between layers. The slab's free faces can set its gap. The melt's height is fixed by an assumed volume for each oxide, which the added thickness mostly repeats.", "note": "This is one small glass. Its step scatters from glass to glass by 0.6 to 1.2 V, depending on the layer, so only the mean of many is a prediction. A state's shares are as the DFT code divides it among the atoms, and another division would give other shares.", "zero_of_the_shifts": "The blank only adds HfO₂ to HfO₂, which should shift nothing, yet its vacuum step lies 0.21 ± 0.05 V from that of the stack with no layer, for an unknown cause. So the zero of these shifts is unsure by about that much, and those from the blank were mostly more negative than the measured ones.", "threshold_shift_of_all_cells_V": {"mean": -0.875, "standard_error": 0.082, "cells": 128, "mean_from_the_stack_with_no_layer": -0.662}, "r2SCAN": {"vacuum_step_hafnia_less_silica_eV": 0.509, "slab_gap_eV": 3.542, "highest_filled_state_shares": {"Si": 0.0, "O": 0.95, "Hf": 0.05, "Ra": 0.0}, "lowest_empty_state_shares": {"Si": 0.16, "O": 0.63, "Hf": 0.16, "Ra": 0.05}, "threshold_shift_V": -2.095, "largest_force_left_eV_per_angstrom": 0.114, "dopants": {"Ra": {"effective_coordination_number": 6.28, "oxygen_bond_angstrom": 2.803, "share_of_its_oxygens_on_Si": 0.0, "share_of_its_oxygens_on_Hf": 1.0}}, "Si_O_Si_bridges": 46, "oxygens_on_one_Si": 4, "O_O_bonds": 0}, "structure_from_the_learned_potentials": {"cell_angstrom": [10.5, 10.5, 28.0], "elements": "Si Si Si Si O Si O O O O O O O O Si O Si O O O O Si Si O Si O Si Si O Si O Si O O Si O O Si Si O Si O O O Si O Si O O O O O O O O Si O O O Si O O O O O O Si O O O Si O O O O Hf Hf Hf O O Hf O Hf O Hf O O Hf O O Hf Hf O O Hf Hf O O Hf Hf O O O O Hf O O Hf O Hf O O Hf O O O O O O O Hf O O O O Hf Hf O O O O O Hf Hf O O O O O O O O Hf Hf O O O Ra O Ra Ra Ra", "tags": "10110101010010101001100110010000001010010001110011011111001011010101111012222222211112211112212111111122111221212121221211121121221112221212222211111111", "positions_angstrom": [[5.394, 10.227, 11.583], [0.029, 0.477, 6.15], [5.631, 2.758, 11.946], [1.498, 1.054, 9.859], [0.359, 4.674, 5.511], [8.6, 2.702, 11.398], [9.82, 3.483, 7.533], [6.872, 9.541, 11.778], [0.684, 6.24, 7.72], [9.491, 9.192, 12.165], [0.181, 1.954, 5.498], [3.672, 9.9, 7.802], [10.309, 7.329, 10.289], [10.15, 7.222, 5.522], [4.466, 3.95, 9.425], [7.643, 7.976, 5.6], [10.323, 6.129, 9.112], [6.54, 6.491, 7.398], [8.519, 3.264, 5.23], [5.093, 10.342, 9.991], [1.489, 8.599, 12.016], [5.299, 6.483, 8.409], [2.772, 0.63, 7.2], [4.88, 3.688, 13.007], [8.346, 10.023, 11.283], [7.267, 3.893, 7.452], [9.726, 9.904, 8.671], [1.527, 3.979, 10.618], [4.418, 3.445, 7.901], [9.18, 8.419, 6.026], [9.658, 9.838, 5.35], [4.358, 3.107, 6.331], [4.987, 6.878, 5.319], [2.139, 1.494, 8.429], [0.56, 3.764, 13.286], [1.559, 10.446, 6.358], [2.451, 0.443, 11.021], [0.732, 6.16, 6.09], [6.57, 6.749, 5.809], [5.32, 7.996, 8.969], [3.713, 6.039, 5.982], [9.44, 8.628, 7.645], [3.912, 6.239, 7.586], [7.2, 3.131, 12.055], [4.298, 9.215, 9.109], [1.479, 4.476, 12.16], [8.556, 4.02, 8.407], [9.779, 0.637, 7.594], [5.526, 1.155, 12.335], [10.311, 6.9, 13.102], [2.232, 6.563, 5.589], [0.962, 2.442, 10.488], [5.343, 5.327, 9.533], [8.711, 1.073, 11.567], [8.566, 3.184, 9.841], [0.05, 7.85, 11.853], [7.074, 5.351, 5.159], [8.817, 5.601, 8.73], [9.668, 3.253, 12.518], [9.993, 3.36, 5.921], [0.476, 4.884, 9.864], [5.156, 2.876, 10.412], [3.708, 4.437, 5.634], [0.491, 10.272, 9.625], [3.584, 1.677, 6.242], [10.395, 4.634, 14.52], [7.146, 3.866, 5.827], [2.977, 4.174, 9.987], [3.038, 8.623, 9.949], [8.481, 9.772, 9.703], [2.72, 9.365, 11.348], [5.812, 2.971, 5.597], [9.583, 1.523, 15.067], [0.685, 6.588, 22.788], [7.688, 6.587, 22.781], [4.188, 10.469, 21.311], [5.937, 2.633, 22.411], [7.687, 10.471, 21.312], [5.937, 4.104, 21.018], [9.44, 6.632, 20.825], [9.436, 2.633, 22.418], [1.45, 2.417, 17.275], [5.939, 9.488, 18.628], [6.046, 7.707, 17.746], [9.948, 10.219, 14.304], [5.938, 6.631, 20.825], [9.438, 4.104, 21.027], [8.653, 3.374, 15.113], [7.851, 10.094, 14.516], [4.194, 10.373, 19.193], [0.527, 6.666, 15.161], [7.688, 5.218, 21.308], [7.683, 3.781, 22.838], [0.705, 4.963, 19.042], [0.688, 5.22, 21.314], [5.324, 3.778, 14.932], [10.128, 8.609, 15.394], [8.965, 3.555, 17.064], [3.014, 9.231, 15.371], [2.352, 4.241, 17.81], [4.431, 1.658, 14.847], [6.817, 2.4, 15.523], [2.434, 1.384, 20.828], [2.436, 9.357, 21.027], [9.356, 5.119, 18.217], [0.936, 0.024, 19.129], [2.909, 0.321, 16.771], [0.685, 10.471, 21.314], [5.939, 1.381, 20.828], [6.082, 0.418, 15.122], [2.434, 6.635, 20.83], [1.472, 2.648, 13.941], [4.187, 5.219, 21.31], [3.865, 5.429, 18.693], [4.189, 6.586, 22.784], [2.155, 7.621, 14.678], [9.436, 9.355, 21.022], [4.188, 3.778, 22.836], [3.554, 2.81, 18.762], [5.938, 9.353, 21.021], [4.452, 6.646, 17.262], [7.677, 5.073, 19.15], [6.174, 0.145, 17.049], [0.687, 1.338, 22.789], [5.192, 5.676, 15.752], [2.509, 1.912, 15.459], [2.437, 2.633, 22.414], [7.273, 4.672, 14.597], [7.686, 9.029, 22.839], [0.684, 9.031, 22.839], [7.607, 10.264, 19.224], [3.524, 3.652, 16.102], [2.609, 1.086, 18.632], [2.436, 7.883, 22.415], [4.188, 9.028, 22.838], [0.687, 3.781, 22.841], [1.533, 0.033, 14.611], [7.687, 1.338, 22.788], [4.124, 9.391, 12.208], [4.186, 1.336, 22.783], [2.437, 4.105, 21.025], [9.437, 1.384, 20.831], [5.938, 7.881, 22.411], [9.436, 7.882, 22.411], [9.547, 6.438, 16.774], [4.934, 9.284, 14.878], [3.293, 8.226, 17.127], [9.469, 0.968, 17.861], [1.756, 5.801, 16.632], [1.272, 7.866, 18.702], [7.379, 7.358, 15.15], [6.088, 2.923, 18.565]]}, "structure_after_r2SCAN": {"cell_angstrom": [10.5, 10.5, 28.0], "elements": "Si Si Si Si O Si O O O O O O O O Si O Si O O O O Si Si O Si O Si Si O Si O Si O O Si O O Si Si O Si O O O Si O Si O O O O O O O O Si O O O Si O O O O O O Si O O O Si O O O O Hf Hf Hf O O Hf O Hf O Hf O O Hf O O Hf Hf O O Hf Hf O O Hf Hf O O O O Hf O O Hf O Hf O O Hf O O O O O O O Hf O O O O Hf Hf O O O O O Hf Hf O O O O O O O O Hf Hf O O O Ra O Ra Ra Ra", "tags": "10110101010010101001100110010000001010010001110011011111001011010101111012222222211112211112212111111122111221212121221211121121221112221212222211111111", "positions_angstrom": [[5.359, 10.154, 11.527], [0.029, 0.477, 6.15], [5.536, 2.678, 11.88], [1.507, 1.04, 9.869], [0.359, 4.674, 5.511], [8.483, 2.671, 11.342], [9.82, 3.483, 7.533], [6.823, 9.45, 11.669], [0.684, 6.24, 7.72], [9.457, 9.191, 12.105], [0.181, 1.954, 5.498], [3.672, 9.9, 7.802], [10.282, 7.324, 10.249], [10.15, 7.222, 5.522], [4.445, 3.943, 9.428], [7.643, 7.976, 5.6], [10.325, 6.112, 9.115], [6.54, 6.491, 7.398], [8.519, 3.264, 5.23], [5.053, 10.333, 9.945], [1.454, 8.507, 11.962], [5.299, 6.483, 8.409], [2.772, 0.63, 7.2], [4.701, 3.595, 12.869], [8.286, 9.99, 11.237], [7.267, 3.893, 7.452], [9.726, 9.904, 8.671], [1.516, 3.974, 10.644], [4.418, 3.445, 7.901], [9.18, 8.419, 6.026], [9.658, 9.838, 5.35], [4.358, 3.107, 6.331], [4.987, 6.878, 5.319], [2.139, 1.494, 8.429], [0.419, 3.685, 13.226], [1.559, 10.446, 6.358], [2.444, 0.375, 11.008], [0.732, 6.16, 6.09], [6.57, 6.749, 5.809], [5.318, 7.989, 8.965], [3.713, 6.039, 5.982], [9.44, 8.628, 7.645], [3.912, 6.239, 7.586], [7.089, 3.11, 11.998], [4.272, 9.19, 9.098], [1.396, 4.465, 12.176], [8.556, 4.02, 8.407], [9.779, 0.637, 7.594], [5.49, 1.079, 12.265], [10.134, 6.863, 13.04], [2.232, 6.563, 5.589], [0.987, 2.426, 10.49], [5.338, 5.316, 9.522], [8.575, 1.05, 11.504], [8.49, 3.147, 9.786], [-0.015, 7.815, 11.829], [7.074, 5.351, 5.159], [8.817, 5.601, 8.73], [9.576, 3.258, 12.362], [9.993, 3.36, 5.921], [0.473, 4.852, 9.835], [5.12, 2.796, 10.325], [3.708, 4.437, 5.634], [0.49, 10.267, 9.61], [3.584, 1.677, 6.242], [10.229, 4.513, 14.461], [7.146, 3.866, 5.827], [2.97, 4.2, 10.01], [2.993, 8.577, 9.888], [8.46, 9.763, 9.655], [2.684, 9.285, 11.313], [5.812, 2.971, 5.597], [9.335, 1.368, 14.935], [0.323, 6.221, 22.601], [7.326, 6.221, 22.594], [3.826, 10.102, 21.123], [5.575, 2.266, 22.224], [7.325, 10.104, 21.125], [5.575, 3.737, 20.831], [9.077, 6.266, 20.638], [9.074, 2.266, 22.23], [1.16, 2.15, 17.091], [5.555, 9.174, 18.44], [5.503, 7.447, 17.489], [9.701, 10.03, 14.289], [5.576, 6.265, 20.638], [9.076, 3.737, 20.839], [8.401, 3.188, 15.063], [7.602, 9.907, 14.433], [3.836, 10.078, 19.021], [0.297, 6.512, 15.126], [7.326, 4.852, 21.12], [7.321, 3.414, 22.651], [0.375, 4.619, 18.891], [0.326, 4.854, 21.126], [5.079, 3.631, 14.818], [9.945, 8.472, 15.452], [8.687, 3.322, 16.985], [2.747, 9.039, 15.292], [2.047, 3.921, 17.771], [4.213, 1.517, 14.644], [6.581, 2.215, 15.39], [2.072, 1.017, 20.641], [2.074, 8.99, 20.84], [9.012, 4.877, 18.142], [0.576, -0.279, 18.931], [2.788, 0.177, 16.583], [0.323, 10.104, 21.126], [5.577, 1.014, 20.64], [5.826, 0.247, 15.048], [2.071, 6.268, 20.642], [1.276, 2.489, 13.787], [3.825, 4.853, 21.122], [3.608, 5.106, 18.511], [3.827, 6.219, 22.596], [1.94, 7.386, 14.568], [9.074, 8.988, 20.834], [3.826, 3.412, 22.649], [3.158, 2.498, 18.712], [5.576, 8.986, 20.834], [3.854, 6.348, 16.993], [7.3, 4.751, 18.99], [5.894, -0.02, 16.966], [0.324, 0.972, 22.601], [4.775, 5.532, 15.469], [2.294, 1.728, 15.326], [2.075, 2.266, 22.226], [7.024, 4.51, 14.571], [7.324, 8.663, 22.651], [0.322, 8.664, 22.652], [7.292, 9.757, 19.052], [3.314, 3.409, 16.062], [2.248, 0.76, 18.46], [2.074, 7.516, 22.228], [3.826, 8.661, 22.65], [0.325, 3.414, 22.654], [1.291, -0.149, 14.477], [7.325, 0.971, 22.6], [4.112, 9.279, 12.123], [3.824, 0.97, 22.595], [2.075, 3.739, 20.837], [9.074, 1.017, 20.644], [5.575, 7.515, 22.224], [9.074, 7.515, 22.224], [9.301, 6.189, 16.708], [4.664, 9.112, 14.798], [2.844, 8.071, 17.038], [9.02, 0.703, 17.798], [1.642, 5.63, 16.577], [0.756, 7.58, 18.623], [6.978, 7.151, 15.139], [5.67, 2.663, 18.362]]}, "run_times": ["melt and quench of 2 cells with the learned potential PET-MAD, 64 runs (152 atoms): 1,861 to 4,522 s each on 4 vCPUs (AMD EPYC, Intel Xeon).", "r²SCAN relaxation, 128 runs (152 atoms): 225 to 1,373 s each on 16 vCPUs (AMD EPYC, Intel Xeon).", "HSE06 single point, 4 runs (152 atoms): 377 to 443 s each on 16 vCPUs (AMD EPYC)."]}